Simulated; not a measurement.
{"material": "amorphous SiO₂/largely crystalline HfO₂ with an oxide layer of 50% La and 50% Mo", "family": "dipole layers between amorphous silica and largely crystalline hafnia", "design": {"dopant": "La", "codopant": "Mo", "share": 50}, "added_cations_1e14_per_cm2": {"La": 3.63, "Mo": 3.63}, "method": "Learned potentials made this structure. NEP89 quenched the two films, and PET-MAD relaxed them, and then, with every mass set to 25 u, melted the middle of the stack at 5000 K, held it at 3200 K for 4.5 ps, cooled it to 1400 K in 9 ps and then to 100 K, and relaxed it. r²SCAN at 500 eV (PAW, Γ point, dipole correction) then relaxed it for up to 12 steps, towards 0.12 eV/Å. Atoms tagged 0 stayed where the potentials put them, and those tagged 2 moved as one body. The undoped stacks' and crystalline oxides' values were calculated beforehand in the DFT code, with the same PAW files. A threshold shift is the vacuum step of a blank, which is the same stack with a layer of HfO₂, less this stack's.", "check_against_measurements": "This method missed its check: for six elements, differences between mean shifts were 0.32 V off, where 0.25 was allowed and predicting no change gives 0.44. That supports a large change's direction, and not its size. The other quantities are unchecked. No measured shift was compared for Mo.", "limits": "There is no silicon channel, gate metal or fixed charge, and the layer was put at the interface by hand. The potentials have no explicit long-range electrostatics. PET-MAD's energies favour large dipoles more than r²SCAN's do, so it probably exaggerates differences between layers. The slab's free faces can set its gap. The melt's height is fixed by an assumed volume for each oxide, which the added thickness mostly repeats.", "note": "This is one small glass. Its step scatters from glass to glass by 0.6 to 1.2 V, depending on the layer, so only the mean of many is a prediction. A state's shares are as the DFT code divides it among the atoms, and another division would give other shares.", "zero_of_the_shifts": "The blank only adds HfO₂ to HfO₂, which should shift nothing, yet its vacuum step lies 0.26 ± 0.05 V from that of the stack with no layer, for an unknown cause. So the zero of these shifts is unsure by about that much, and those from the blank were mostly more negative than the measured ones.", "threshold_shift_of_all_cells_V": {"mean": -0.446, "standard_error": 0.066, "cells": 127, "mean_from_the_stack_with_no_layer": -0.179}, "r2SCAN": {"vacuum_step_hafnia_less_silica_eV": -1.714, "slab_gap_eV": 2.815, "highest_filled_state_shares": {"O": 0.94, "Si": 0.04, "Hf": 0.0, "La": 0.02, "Mo": 0.0}, "lowest_empty_state_shares": {"O": 0.38, "Si": 0.0, "Hf": 0.03, "La": 0.02, "Mo": 0.57}, "threshold_shift_V": 0.221, "largest_force_left_eV_per_angstrom": 0.114, "dopants": {"La": {"effective_coordination_number": 6.55, "oxygen_bond_angstrom": 2.478, "share_of_its_oxygens_on_Si": 0.12, "share_of_its_oxygens_on_Hf": 0.5}, "Mo": {"effective_coordination_number": 4.01, "oxygen_bond_angstrom": 1.784, "share_of_its_oxygens_on_Si": 0.0, "share_of_its_oxygens_on_Hf": 0.31}}, "Si_O_Si_bridges": 47, "oxygens_on_one_Si": 2, "O_O_bonds": 0}, "HSE06_on_that_structure": {"vacuum_step_hafnia_less_silica_eV": -1.809, "slab_gap_eV": 3.928}, "structure_from_the_learned_potentials": {"cell_angstrom": [10.5, 10.5, 30.0], "elements": "O Si Si O O Si Si O O Si O O Si O O O O O Si O O O O O O O O O Si O O Si O O O Si Si O O O Si O O O Si O O Si O O Si Si Si O Si O O O O Si O O Si Si Si O Si Si O O O O Hf Hf O Hf Hf O O O Hf Hf O O O O O O O O O O Hf O O O Hf Hf Hf O O O O O O Hf O Hf O O O O O O O O O Hf Hf Hf O O O Hf O O O Hf O O Hf Hf Hf O O Hf O O Hf O O Hf O Hf O O O O O La O La Mo O O O O O La O O La O O Mo O O Mo O Mo", "tags": "10001011111010010011000010101010111011110000100001011100011010100010011012111211221212221212222112122111222112121122222121111112121121222211112211111111111111111111111111", "positions_angstrom": [[10.306, 0.073, 9.902], [2.773, 7.508, 5.989], [5.548, 6.995, 6.793], [3.584, 1.217, 7.734], [2.519, 2.042, 9.873], [3.217, 6.475, 8.499], [10.337, 4.99, 10.495], [2.79, 2.878, 12.237], [4.019, 10.299, 10.006], [4.442, 9.923, 11.553], [8.233, 2.538, 9.11], [2.497, 7.604, 7.588], [2.278, 1.383, 12.83], [8.548, 8.969, 5.831], [0.393, 4.509, 6.567], [10.259, 8.943, 12.006], [6.854, 7.806, 7.305], [10.115, 5.268, 8.93], [3.822, 1.237, 9.303], [3.402, 0.264, 12.487], [9.142, 8.653, 8.401], [6.147, 5.694, 6.031], [2.276, 0.732, 5.601], [8.913, 0.657, 7.368], [1.28, 4.291, 10.685], [10.33, 0.14, 5.223], [0.826, 0.916, 12.228], [8.212, 4.478, 7.274], [10.175, 10.485, 11.541], [4.796, 1.503, 5.451], [9.145, 4.051, 11.059], [2.027, 4.667, 6.521], [3.1, 6.742, 10.07], [8.68, 0.344, 12.015], [5.149, 2.108, 9.672], [0.05, 9.358, 8.821], [5.312, 3.719, 9.458], [5.964, 10.408, 11.881], [4.394, 8.325, 11.755], [1.928, 7.694, 12.132], [6.69, 4.342, 6.732], [7.545, 0.778, 5.107], [4.416, 7.71, 5.836], [2.776, 3.269, 6.111], [7.271, 0.637, 11.283], [5.593, 3.934, 7.874], [2.401, 5.958, 5.553], [9.656, 5.201, 7.383], [9.346, 6.672, 6.772], [7.189, 2.245, 11.508], [8.824, 0.057, 5.836], [2.629, 3.435, 10.696], [0.586, 7.784, 11.264], [0.833, 8.246, 9.716], [1.202, 10.078, 5.929], [2.55, 5.073, 8.009], [4.798, 6.534, 8.153], [10.29, 6.382, 11.288], [3.933, 4.245, 10.137], [6.364, 1.635, 5.864], [6.609, 4.346, 10.2], [6.475, 1.238, 7.447], [7.836, 3.316, 10.493], [3.366, 1.736, 6.218], [7.773, 1.135, 8.43], [0.888, 9.844, 7.519], [3.351, 7.058, 11.659], [8.456, 7.984, 7.097], [6.737, 3.186, 5.619], [3.627, 5.791, 12.58], [7.39, 0.202, 9.701], [1.851, 8.677, 5.335], [4.578, 3.297, 20.79], [4.605, 2.189, 24.467], [6.321, 2.104, 21.057], [8.108, 3.212, 20.777], [1.245, 8.549, 20.782], [2.854, 1.041, 24.891], [1.052, 1.794, 18.978], [6.364, 4.645, 21.243], [2.852, 10.107, 23.364], [6.357, 10.105, 23.362], [0.126, 4.7, 14.14], [4.604, 3.442, 22.885], [5.063, 7.398, 18.913], [6.357, 8.732, 24.832], [9.855, 8.731, 24.843], [8.115, 8.694, 22.88], [1.09, 9.847, 19.26], [2.852, 6.293, 24.892], [8.06, 9.889, 19.357], [4.605, 0.718, 23.076], [9.852, 4.852, 23.368], [8.104, 5.97, 23.072], [6.355, 1.04, 24.89], [2.88, 9.876, 21.187], [7.992, 8.566, 20.806], [4.604, 7.44, 24.464], [9.769, 5.588, 19.208], [1.096, 8.694, 22.88], [8.107, 3.444, 22.883], [9.853, 9.6, 21.178], [4.783, 4.664, 19.255], [3.681, 4.183, 16.629], [1.103, 0.721, 23.075], [2.851, 4.853, 23.37], [4.603, 5.967, 23.077], [1.141, 3.212, 20.687], [6.306, 7.342, 21.122], [6.356, 3.482, 24.838], [6.359, 9.878, 21.225], [8.106, 0.721, 23.072], [9.882, 2.011, 20.94], [3.584, 8.772, 15.007], [1.103, 3.443, 22.888], [2.85, 8.733, 24.832], [6.354, 6.292, 24.89], [8.106, 2.188, 24.465], [6.354, 4.854, 23.367], [6.46, 5.968, 19.612], [4.605, 8.692, 22.88], [1.742, 6.523, 15.096], [2.847, 4.531, 21.196], [5.227, 3.584, 17.515], [9.443, 0.659, 17.338], [8.068, 1.887, 19.174], [9.814, 4.608, 21.157], [8.106, 7.44, 24.463], [2.955, 7.39, 20.666], [9.85, 3.48, 24.842], [9.81, 0.604, 19.457], [2.766, 0.575, 19.337], [1.101, 7.441, 24.464], [2.916, 2.07, 20.733], [9.851, 6.288, 24.892], [9.854, 10.102, 23.365], [9.854, 1.037, 24.893], [1.102, 5.968, 23.076], [4.631, 8.488, 20.722], [7.978, 4.52, 19.243], [0.982, 4.45, 19.14], [6.408, 0.712, 19.576], [2.854, 3.482, 24.843], [1.103, 2.187, 24.47], [2.19, 1.798, 14.373], [9.899, 5.597, 17.158], [0.508, 7.068, 19.717], [6.443, 7.715, 15.737], [7.846, 0.544, 15.008], [4.873, 9.126, 17.061], [0.83, 9.354, 15.55], [2.752, 5.941, 18.863], [10.1, 4.379, 15.758], [3.047, 0.387, 17.352], [6.352, 5.403, 17.388], [2.646, 7.903, 17.383], [6.644, 2.711, 16.396], [4.873, 2.124, 18.921], [2.871, 4.497, 14.327], [8.269, 7.041, 19.518], [9.181, 2.826, 15.892], [1.164, 1.217, 16.361], [4.653, 9.998, 19.309], [1.134, 3.684, 16.303], [7.87, 1.301, 16.493], [6.595, 0.309, 17.417], [8.218, 5.435, 15.11], [6.648, 5.97, 15.657], [5.399, 5.221, 14.718], [2.091, 8.14, 15.675]]}, "structure_after_r2SCAN": {"cell_angstrom": [10.5, 10.5, 30.0], "elements": "O Si Si O O Si Si O O Si O O Si O O O O O Si O O O O O O O O O Si O O Si O O O Si Si O O O Si O O O Si O O Si O O Si Si Si O Si O O O O Si O O Si Si Si O Si Si O O O O Hf Hf O Hf Hf O O O Hf Hf O O O O O O O O O O Hf O O O Hf Hf Hf O O O O O O Hf O Hf O O O O O O O O O Hf Hf Hf O O O Hf O O O Hf O O Hf Hf Hf O O Hf O O Hf O O Hf O Hf O O O O O La O La Mo O O O O O La O O La O O Mo O O Mo O Mo", "tags": "10001011111010010011000010101010111011110000100001011100011010100010011012111211221212221212222112122111222112121122222121111112121121222211112211111111111111111111111111", "positions_angstrom": [[10.334, 0.067, 9.908], [2.773, 7.508, 5.989], [5.548, 6.995, 6.793], [3.584, 1.217, 7.734], [2.552, 1.94, 9.888], [3.217, 6.475, 8.499], [10.363, 4.959, 10.485], [2.825, 2.818, 12.207], [4.123, 10.233, 9.94], [4.519, 9.858, 11.493], [8.231, 2.537, 9.11], [2.497, 7.604, 7.588], [2.348, 1.307, 12.784], [8.548, 8.969, 5.831], [0.393, 4.509, 6.567], [10.302, 8.909, 11.994], [6.854, 7.806, 7.305], [10.115, 5.268, 8.93], [3.872, 1.188, 9.29], [3.44, 0.176, 12.398], [9.142, 8.653, 8.401], [6.147, 5.694, 6.031], [2.276, 0.732, 5.601], [8.913, 0.657, 7.368], [1.268, 4.178, 10.626], [10.33, 0.14, 5.223], [0.865, 0.879, 12.243], [8.212, 4.478, 7.274], [10.214, 10.455, 11.544], [4.796, 1.503, 5.451], [9.141, 4.065, 11.06], [2.027, 4.667, 6.521], [3.093, 6.698, 10.071], [8.72, 0.316, 12.008], [5.182, 2.08, 9.667], [0.05, 9.358, 8.821], [5.315, 3.694, 9.452], [6.014, 10.378, 11.876], [4.494, 8.262, 11.696], [2.013, 7.732, 12.111], [6.69, 4.342, 6.732], [7.545, 0.778, 5.107], [4.416, 7.71, 5.836], [2.776, 3.269, 6.111], [7.314, 0.618, 11.28], [5.593, 3.934, 7.874], [2.401, 5.958, 5.553], [9.656, 5.201, 7.383], [9.346, 6.672, 6.772], [7.227, 2.224, 11.517], [8.824, 0.057, 5.836], [2.632, 3.36, 10.665], [0.657, 7.768, 11.252], [0.846, 8.238, 9.7], [1.202, 10.078, 5.929], [2.55, 5.073, 8.009], [4.798, 6.534, 8.153], [10.41, 6.339, 11.3], [3.919, 4.191, 10.109], [6.364, 1.635, 5.864], [6.599, 4.321, 10.213], [6.475, 1.238, 7.447], [7.842, 3.312, 10.499], [3.366, 1.736, 6.218], [7.773, 1.135, 8.43], [0.888, 9.844, 7.519], [3.409, 7.03, 11.645], [8.456, 7.984, 7.097], [6.737, 3.186, 5.619], [3.687, 5.763, 12.556], [7.419, 0.193, 9.698], [1.851, 8.677, 5.335], [4.917, 3.022, 20.692], [4.942, 1.9, 24.371], [6.65, 1.826, 20.978], [8.44, 2.948, 20.68], [1.578, 8.268, 20.682], [3.191, 0.752, 24.795], [1.385, 1.535, 18.905], [6.702, 4.37, 21.149], [3.189, 9.818, 23.268], [6.694, 9.816, 23.266], [0.401, 4.48, 14.018], [4.942, 3.153, 22.789], [5.41, 7.141, 18.818], [6.694, 8.443, 24.736], [10.192, 8.442, 24.747], [8.453, 8.405, 22.784], [1.422, 9.581, 19.175], [3.189, 6.004, 24.796], [8.398, 9.618, 19.274], [4.942, 0.429, 22.98], [10.189, 4.562, 23.272], [8.441, 5.681, 22.976], [6.693, 0.751, 24.794], [3.212, 9.596, 21.094], [8.322, 8.295, 20.715], [4.941, 7.151, 24.368], [10.09, 5.326, 19.088], [1.433, 8.405, 22.784], [8.444, 3.155, 22.787], [10.187, 9.319, 21.088], [5.121, 4.399, 19.163], [3.994, 3.883, 16.575], [1.441, 0.432, 22.979], [3.188, 4.564, 23.274], [4.94, 5.678, 22.981], [1.469, 2.949, 20.587], [6.637, 7.063, 21.039], [6.693, 3.193, 24.742], [6.692, 9.599, 21.131], [8.444, 0.432, 22.976], [10.219, 1.734, 20.861], [3.855, 8.576, 14.943], [1.44, 3.154, 22.792], [3.187, 8.444, 24.736], [6.691, 6.003, 24.794], [8.444, 1.899, 24.369], [6.691, 4.565, 23.271], [6.797, 5.704, 19.521], [4.942, 8.403, 22.784], [1.956, 6.372, 15.075], [3.177, 4.258, 21.093], [5.563, 3.323, 17.426], [9.774, 0.416, 17.277], [8.404, 1.618, 19.1], [10.149, 4.33, 21.056], [8.443, 7.151, 24.367], [3.289, 7.124, 20.565], [10.187, 3.191, 24.746], [10.146, 0.327, 19.386], [3.104, 0.3, 19.257], [1.438, 7.152, 24.368], [3.259, 1.802, 20.635], [10.188, 5.999, 24.796], [10.192, 9.813, 23.269], [10.191, 0.748, 24.797], [1.439, 5.679, 22.98], [4.97, 8.211, 20.615], [8.301, 4.247, 19.141], [1.296, 4.18, 19.032], [6.744, 0.445, 19.491], [3.191, 3.194, 24.747], [1.44, 1.898, 24.374], [2.389, 1.681, 14.338], [10.115, 5.363, 17.053], [0.85, 6.795, 19.601], [6.742, 7.47, 15.639], [8.174, 0.277, 14.936], [5.2, 8.892, 16.944], [1.126, 9.221, 15.561], [3.08, 5.667, 18.767], [10.362, 4.167, 15.634], [3.372, 0.155, 17.276], [6.662, 5.153, 17.263], [2.984, 7.692, 17.327], [7.005, 2.454, 16.327], [5.228, 1.859, 18.831], [3.097, 4.364, 14.283], [8.608, 6.766, 19.453], [9.546, 2.56, 15.79], [1.466, 1.095, 16.343], [4.987, 9.737, 19.218], [1.435, 3.591, 16.216], [8.208, 1.04, 16.419], [6.942, 0.037, 17.344], [8.492, 5.175, 14.944], [6.938, 5.725, 15.534], [5.644, 5.006, 14.629], [2.361, 7.982, 15.65]]}, "run_times": ["melt and quench of 2 cells with the learned potential PET-MAD, 64 runs (170 atoms): 2,538 to 6,444 s each on 4 vCPUs (AMD EPYC, Intel Xeon).", "r²SCAN relaxation, 128 runs (170 atoms): 143 to 1,009 s each on 16 vCPUs (AMD EPYC, Intel Xeon).", "HSE06 single point, 4 runs (170 atoms): 505 to 1,265 s each on 16 vCPUs (AMD EPYC, Intel Xeon)."]}